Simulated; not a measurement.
{"material": "anatase TiO₂ with 2 Ga for Ti and 1 W for Ti in 16 formula units, in the lowest arrangement found, stress-free", "wanted": "its permittivity, soft modes and gap, as a capacitor's dielectric", "series": ["anatase TiO₂ with 2 Ga for Ti in 16 formula units, made neutral, in the lowest arrangement found, stress-free: what makes it neutral changes", "anatase TiO₂ with n times 2 Ga for Ti and 1 W for Ti, in the lowest arrangement found, stress-free: the share changes", "anatase TiO₂ with 2 M for Ti and 1 W for Ti in 16 formula units, in the lowest arrangement found, stress-free: M changes", "anatase TiO₂ with 2 Ga for Ti and 1 M for Ti in 16 formula units, in the lowest arrangement found, stress-free: M changes"], "method": "Plane-wave PAW DFT in VASP 6.6.1 (a patched build, r10), at 0 K and without spin, in a neutral periodic cell, Ti₁₃Ga₂WO₃₂. It has a cutoff of 600 eV, mostly the GW potentials, a correction for Pulay stress, and 4 k-points, moved a quarter of a step off Γ. The learned potential PET-MAD relaxed all 23 distinct arrangements of the added and missing atoms. It then searched for distortions from 197 shaken starts, and PBEsol relaxed its lowest 4 minima and went on from the lowest. The arrangements had two searches, of which the second and longer favoured symmetric ones, and replaced the first only if PBEsol put it 3 meV per formula unit lower. As the cell repeats, its added Ga and W atoms form endless sheets of sites under 4 Å apart. Each functional relaxed the atoms and the lattice itself, and went on downhill wherever a vibration at Γ was unstable, alone or with a strain, whose stiffness was taken from the learned potential. So only distortions with this cell's period were tried. Force constants are by central differences: along all 141 directions in PBEsol, and along the soft and polar ones (20 in r²SCAN+rVV10 and 20 in the LDA) in the others, with PBEsol's between the rest. Optical permittivities and Born charges are by perturbation theory, which VASP doesn't have for meta-GGAs. So each permittivity that is labelled r²SCAN+rVV10 has that functional's structure and forces, but PBEsol's optical part and Born charges on that structure. For fields of 1 MV/cm, the atoms are relaxed at fixed strain under the field's forces on their zero-field Born charges, with the symmetry that the field leaves. Gaps are on a finer mesh through Γ. A hybrid's is for the r²SCAN+rVV10 structure, as PBEsol's gap there plus the hybrid's change from it on a coarse mesh. The dielectric-dependent hybrid is PBE0 with its share of exact exchange set to 1 over PBEsol's mean optical permittivity there. In r²SCAN+rVV10 the force on an atom of Ga has a numerical ripple as it crosses the real-space grid. That was measured by sliding the whole crystal rigidly, at one k-point, and taken off the force constants, though some of it remains in the structure and in the values in a field. ", "definitions": "Permittivities are relative and at fixed strain, for one domain with classical ions at 0 K, and have no part from moving walls, hopping defects or carriers. a, b and c are the conventional axes of the ideal anatase structure, as this cell deforms them. Where it shears them, values along a, b and c are along the three perpendicular directions that lie nearest to them. A mean is a third of the trace. A numerical range is for every force constant being 0.1 eV/Å² stiffer or softer, and a permittivity is given as over a value where a direction that carries a dipole is too flat to resolve. The permittivity between two fields is the change in electric displacement over the change in field, each applied to the relaxed cell. An axis's soft mode is the lowest transverse vibration that gives at least a tenth of the ions' permittivity along it, or else the one that gives most. Where several give about a tenth, a slight change in the forces can change which that is. A negative frequency is an imaginary one. A polar distortion is one that allows a polarisation which the ions on their ideal sites wouldn't, and may be only a dopant's off-centring. Shifts are from the nearest ideal sites, less the anions' mean shift. Their polarisation has no part from the electrons, and includes that of the atoms that move around a dopant or vacancy, which isn't ferroelectricity. Space groups hold within 0.012 Å, and coordinations are Hoppe's effective ones. A cell's framework is the bonds of the cations on Ti's sites, up to 1.3 times each one's mean length. The cell counts as its phase while it keeps most of the ideal framework's bonds, gains few others, and keeps roughly its shape, so it may be tilted, distorted, or rebuilt around a dopant.", "known_errors": ["Against measurements, where the first method is judged by marks that were set beforehand. In these checks alone, a cell with any polar distortion counts as having a 1/ε of 0, since none of the measured crystals is ferroelectric.", "1/ε of rutile, anatase, SnO₂ and GeO₂ at room temperature, in r²SCAN+rVV10, PBEsol and the LDA: 7 values are off by a mean 27%, 31% and 21%, or with signs −23%, −31% and −19% (mark 20%). That misses.", "1/ε of rutile, titanates and BaZrO₃ under 50 K, in r²SCAN+rVV10, PBEsol and the LDA: 6 values are off by a mean 32%, 49% and 31%, or with signs −27%, −49% and −2.7% (mark 20%). That misses.", "1/ε between undoped oxides or their axes, in r²SCAN+rVV10, PBEsol and the LDA: 20 changes are off by 23%, 24% and 26% of their mean size (mark 50%); the sign is right in 20, 20 and 20 of 20 (mark 80%). That passes. Scored again afterwards, with each polar cell's own permittivity: 20 changes are off by 24%, 26% and 26% of their mean size; the sign is right in 20, 19 and 20 of 20.", "1/ε with doping or alloying, in rutile, perovskites and MgO, where Al in rutile has only a sign, in r²SCAN+rVV10, PBEsol and the LDA: 7 changes are off by 132%, 122% and 136% of their mean size (mark 50%); the sign is right in 8, 5 and 7 of 10 (mark 80%). That misses. Scored again afterwards, with each polar cell's own permittivity: 7 changes are off by 62%, 72% and 63% of their mean size; the sign is right in 8, 6 and 7 of 10.", "SrTiO₃'s permittivity between ±1 MV/cm at room temperature, from a fit that is probably extrapolated, and which of two directions in rutile a field lowers more, in r²SCAN+rVV10, PBEsol and the LDA: 1 value is off by 39%, 54% and 17%, or with signs 39%, 54% and 17% (mark 30%); the sign is right in 1, 1 and 1 of 1 (mark 100%). That misses.", "Undoped oxides' soft modes at room temperature, in r²SCAN+rVV10, PBEsol and the LDA: 11 values are off by a mean 17%, 27% and 15%, or with signs −14%, −27% and −9% (mark 15%). That misses.", "Undoped oxides' lattice constants at room temperature, in r²SCAN+rVV10, PBEsol and the LDA: 12 values are off by a mean 0.2%, 0.3% and 1.2%, or with signs −0.2%, −0.3% and −1.2% (mark 0.5%). That passes.", "Undoped oxides' optical permittivity, which for the first method is PBEsol's on its structure, in r²SCAN+rVV10, PBEsol and the LDA: 7 values are off by a mean 15%, 16% and 15%, or with signs 15%, 16% and 15% (mark 10%). That misses.", "Undoped oxides' gaps, mostly optical ones, in HSE06, the dielectric-dependent hybrid, r²SCAN+rVV10, PBEsol and the LDA: 18 values are off by a mean 8%, 6%, 29%, 42% and 40%, or with signs −2.6%, 3.0%, −29%, −42% and −40% (mark 10%); 11 changes are off by 38%, 20%, 38%, 48% and 43% of their mean size (mark 50%); the sign is right in 10, 11, 10, 9 and 10 of 11 (mark 80%). That passes.", "A ferroelectric cell's permittivity is that of one frozen domain. So a dopant or strain that makes it more polar can lower it here, and yet raise it at room temperature, by bringing the Curie point nearer. No such permittivity has a check against measurements.", "A finer k-mesh moved a soft mode's force constant by up to 0.1 eV/Å² in rutile, anatase and SrTiO₃, which is about 3% of a permittivity of 100, and 30% of one of 1,000. Equivalent axes can differ by as much. Four cases were repeated whole on finer meshes, which moved their gaps by under 1%.", "In the first 63 repeats in Quantum ESPRESSO, with other potentials, PBEsol's 1/ε differed by a median 3%. Soft crystals differed more: KTaO₃'s permittivity was about 330 here and 2,500 there, and BaO's 109 and 75.", "A doped cell is one arrangement, and not an average over them. So the arrangement, and the cell's shape, can decide the sign of a change, and of a trend with the share.", "The learned potential slightly favours polar forms. Of the first 135 cells that were searched again from another seed, two ended lower, by 1 and 4 meV per formula unit. "], "static_permittivity_along_a_b_c": {"r²SCAN+rVV10": [47.2, 47.2, 23.5], "PBEsol": [51.7, 51.7, 24.6], "LDA": [43.0, 43.0, 23.2]}, "mean_static_permittivity": {"r²SCAN+rVV10": 39.3, "PBEsol": 42.7, "LDA": 36.4}, "optical_permittivity_along_a_b_c": {"PBEsol on the r²SCAN+rVV10 structure": [6.42, 6.42, 5.93], "PBEsol": [6.4, 6.4, 5.93], "LDA": [6.43, 6.43, 5.93]}, "along b (the most polarisable axis in PBEsol)": {"static_permittivity's_numerical_range": {"r²SCAN+rVV10": [46.6, 47.9], "PBEsol": [50.8, 52.6], "LDA": [42.4, 43.5]}, "permittivity_between_fields_of_±1_MV_per_cm": {"r²SCAN+rVV10": 47.0, "PBEsol": 51.2, "LDA": 42.9}, "polarisation_gained_in_each_field_uC_per_cm2": {"r²SCAN+rVV10": [4.07, 4.07], "PBEsol": [4.44, 4.44], "LDA": [3.71, 3.71]}, "energy_stored_in_each_field_J_per_cm3": {"r²SCAN+rVV10": [2.02, 2.02], "PBEsol": [2.2, 2.2], "LDA": [1.85, 1.85]}}, "soft_mode_along_a_b_c_per_cm": {"r²SCAN+rVV10": [257, 257, 334], "PBEsol": [245, 245, 324], "LDA": [254, 254, 340]}, "its_share_of_the_ions'_permittivity": {"r²SCAN+rVV10": [0.55, 0.55, 0.54], "PBEsol": [0.52, 0.52, 0.6], "LDA": [0.43, 0.43, 0.53]}, "the_cell's_lowest_and_highest_optical_vibration_per_cm": {"PBEsol": [64, 862]}, "gap_eV": {"r²SCAN+rVV10": 2.63, "PBEsol": 2.22, "LDA": 2.2, "HSE06": 3.78, "dielectric-dependent hybrid": 3.68}, "dielectric-dependent_hybrid's_share_of_exact_exchange": 0.16, "space_group": {"r²SCAN+rVV10": "P-4m2", "PBEsol": "P-4m2", "LDA": "P-4m2"}, "a_b_c_A": {"r²SCAN+rVV10": [3.773, 3.773, 9.594], "PBEsol": [3.769, 3.769, 9.641], "LDA": [3.739, 3.739, 9.556]}, "angles_deg": {"r²SCAN+rVV10": [90.0, 90.0, 90.0], "PBEsol": [90.0, 90.0, 90.0], "LDA": [90.0, 90.0, 90.0]}, "volume_per_formula_unit_A3": {"r²SCAN+rVV10": 34.14, "PBEsol": 34.23, "LDA": 33.4}, "mean_polar_shift_of_Ti_along_a_b_c_A": {"r²SCAN+rVV10": [0.0, 0.0, 0.0], "PBEsol": [0.0, 0.0, 0.0], "LDA": [0.0, 0.0, 0.0]}, "what_explains_them_in_r²SCAN+rVV10": {"by_element": {"Ti": {"mean_bond_A": 1.944, "shortest_bond_A": 1.895, "coordination": 5.9, "largest_shift_A": 0.09, "mean_PBEsol_born_charge_along_a_b_c_e": [6.39, 6.39, 5.47]}, "Ga": {"mean_bond_A": 1.967, "shortest_bond_A": 1.928, "coordination": 6.0, "largest_shift_A": 0.03, "mean_PBEsol_born_charge_along_a_b_c_e": [4.08, 4.08, 3.87]}, "W": {"mean_bond_A": 1.905, "shortest_bond_A": 1.883, "coordination": 5.9, "largest_shift_A": 0.0, "mean_PBEsol_born_charge_along_a_b_c_e": [6.8, 6.8, 7.52]}, "O": {"largest_shift_A": 0.05, "mean_PBEsol_born_charge_along_a_b_c_e": [-3.06, -3.06, -2.7]}}, "framework's_bonds": {"ideal": 96, "lost": 0, "new": 0}, "valence_edge": {"over_the_mean_potential_at_the_oxygen_cores_eV": 122.32, "elements'_shares": {"O": 0.97}}, "conduction_edge": {"over_the_mean_potential_at_the_oxygen_cores_eV": 124.95, "elements'_shares": {"Ti": 0.98}}}, "changes": {"from": "anatase TiO₂, stress-free", "1000 over the mean static permittivity": {"r²SCAN+rVV10": 4.4, "PBEsol": 4.1, "LDA": 5.1, "methods_agree_on_the_sign": "yes"}, "the permittivity between fields of ±1 MV/cm along the most polarisable axis": {"r²SCAN+rVV10": -10.3, "PBEsol": -11.4, "LDA": -10.2, "methods_agree_on_the_sign": "yes"}, "the gap, in eV": {"r²SCAN+rVV10": 0.08, "PBEsol": 0.08, "LDA": 0.09, "HSE06": 0.09, "dielectric-dependent hybrid": 0.18, "methods_agree_on_the_sign": "yes"}}, "r²SCAN+rVV10_structure": {"cell_A": [[7.546, 0.0, 0.0], [0.0, 7.546, 0.0], [0.0, 0.0, 9.594]], "fractional_positions": {"Ti": "0.0034 0.9966 0.0000; 0.0076 0.2500 0.2427; 0.2500 0.0013 0.7459; 0.0034 0.5034 0.0000; 0.2500 0.7500 0.5000; 0.9987 0.7500 0.2541; 0.2500 0.4987 0.7459; 0.4966 0.9966 0.0000; 0.4924 0.2500 0.2427; 0.7500 0.9924 0.7573; 0.4966 0.5034 0.0000; 0.5013 0.7500 0.2541; 0.7500 0.5076 0.7573", "Ga": "0.2500 0.2500 0.5027; 0.7500 0.7500 0.4973", "W": "0.7500 0.2500 0.5000", "O": "0.9999 0.0005 0.2065; 0.2500 0.2500 0.7107; 0.9934 0.2500 0.4570; 0.2500 0.0002 0.9590; 0.2500 0.9999 0.5438; 0.0008 0.2500 0.0422; 0.2500 0.2500 0.2943; 0.9995 0.0001 0.7935; 0.9999 0.4995 0.2065; 0.2500 0.7500 0.7077; 0.0001 0.7500 0.4562; 0.2500 0.4998 0.9590; 0.2500 0.5001 0.5438; 0.9998 0.7500 0.0410; 0.2500 0.7500 0.2923; 0.9995 0.4999 0.7935; 0.5001 0.0005 0.2065; 0.7500 0.2500 0.7047; 0.5066 0.2500 0.4570; 0.7500 0.9992 0.9578; 0.7500 0.0066 0.5430; 0.4992 0.2500 0.0422; 0.7500 0.2500 0.2953; 0.5005 0.0001 0.7935; 0.5001 0.4995 0.2065; 0.7500 0.7500 0.7057; 0.4999 0.7500 0.4562; 0.7500 0.5008 0.9578; 0.7500 0.4934 0.5430; 0.5002 0.7500 0.0410; 0.7500 0.7500 0.2893; 0.5005 0.4999 0.7935"}}, "run_times": ["a search with the learned potential PET-MAD (48 atoms): 298 s on 16 vCPUs (AMD EPYC).", "a search with the learned potential PET-MAD (48 atoms): 366 s on 32 vCPUs (AMD EPYC).", "PBEsol relaxation in VASP, 5 runs (48 atoms): 255 to 632 s each on 32 vCPUs (AMD EPYC, Intel Xeon).", "PBEsol forces on displaced atoms in VASP, 2 runs (48 atoms): 1,987 to 2,419 s each on 32 vCPUs (AMD EPYC, Intel Xeon).", "r²SCAN+rVV10 relaxation in VASP (48 atoms): 1,202 s on 32 vCPUs (AMD EPYC).", "PBEsol permittivity and Born charges by perturbation theory in VASP, 2 runs (48 atoms): 1,681 to 1,710 s each on 32 vCPUs (AMD EPYC).", "r²SCAN+rVV10 forces on displaced atoms in VASP, 3 runs (48 atoms): 1,107 to 1,257 s each on 32 vCPUs (AMD EPYC, Intel Xeon).", "r²SCAN+rVV10 forces on a crystal that slides across the grid in VASP (48 atoms): 2,565 s on 16 vCPUs (AMD EPYC).", "r²SCAN+rVV10 relaxation under constant forces in VASP (48 atoms): 933 s on 32 vCPUs (AMD EPYC).", "r²SCAN+rVV10 levels on a fine mesh in VASP (48 atoms): 2,020 s on 32 vCPUs (Intel Xeon).", "PBEsol relaxation under constant forces in VASP (48 atoms): 194 s on 32 vCPUs (Intel Xeon).", "PBEsol levels on a fine mesh in VASP, 2 runs (48 atoms): 541 to 632 s each on 32 vCPUs (Intel Xeon).", "LDA relaxation in VASP (48 atoms): 249 s on 32 vCPUs (Intel Xeon).", "LDA forces on displaced atoms in VASP, 2 runs (48 atoms): 302 to 934 s each on 32 vCPUs (AMD EPYC).", "LDA permittivity and Born charges by perturbation theory in VASP (48 atoms): 1,773 s on 32 vCPUs (Intel Xeon).", "LDA relaxation under constant forces in VASP (48 atoms): 222 s on 32 vCPUs (Intel Xeon).", "LDA levels on a fine mesh in VASP (48 atoms): 1,343 s on 32 vCPUs (AMD EPYC).", "HSE06 single point in VASP (48 atoms): 1,912 s on 32 vCPUs (AMD EPYC).", "dielectric-dependent hybrid single point in VASP (48 atoms): 1,306 s on 32 vCPUs (Intel Xeon)."]}